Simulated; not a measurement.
{"formula": "Co2ZnGe", "space_group": "P4/mmm", "property": "altermagnetism and spin splitting", "method": {"name": "r²SCAN", "program": "dft", "known_error": "Its classing of a given order agreed with a second analysis for all 137 antiferromagnets in our tests, so it is as sure as the calculated order and structure."}, "notes": ["The remaining notes are on the crystal's structure and ground state.", "r²SCAN puts the magnetic metals Cr, Fe and Co too low in energy beside many of their compounds, so one that has been made can seem unstable, most of all where that element is among its competing phases.", "r²SCAN can give a metal moments that are too large, or that the real one lacks, and can choose the wrong order."], "caution": "The crystal's structure or ground state is in some doubt; see the notes after the results.", "structure": {"cell": {"a": 2.838, "c": 5.777}, "sites": [["Co", "2g", 0, 0, 0.2658], ["Zn", "1c", 0.5, 0.5, 0], ["Ge", "1d", 0.5, 0.5, 0.5]], "relaxed_in": "r²SCAN", "starting_structure": "a calculated one from the Open Quantum Materials Database"}, "values": {"is_altermagnet": false, "largest_spin_moment_within_a_sphere_μB": 0.75}, "ground_state": {"method": "r²SCAN", "program": "dft", "energy_above_hull_meV_per_atom": 88, "magnetic_order": "antiferromagnetic"}, "notes_on_the_results": {"notes": ["In the calculated order, spins are parallel out to 2.71 Å, and opposed in half of the Co–Co pairs at 2.84 Å and in none at 3.07 Å. The real crystal's pattern can be another.", "It isn't an altermagnet, since a translation takes one spin's atoms to the other's, which makes the two spins' bands the same at every k-point. None of the orders that were searched is one.", "The remaining notes are on the crystal's structure and ground state.", "Another structure of this formula, one from the Materials Project in space group Fm-3m, lies 38 meV per atom below the crystal.", "In its magnetic order, a distortion strains the crystal by up to 1.5%, which is averaged out in the structure that is given."]}}